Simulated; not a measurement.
{"formula": "Ho2SiO4Se", "space_group": "Pbcm", "property": "lattice thermal conductivity", "of": {"temperature_K": 300}, "method": {"name": "the phonons' Boltzmann equation with three-phonon, four-phonon and isotope scattering, and wave-like tunnelling between branches, on forces from r²SCAN", "program": "Our DFT code, phono3py 4.13 and FourPhonon 1.3, with our own scripts for the force constants", "known_error": "In our test of r²SCAN near 300 K on 44 crystals that are bonded in three dimensions, it lay typically 13% above single crystals' measured values and 50% above polycrystals', and one in ten was off by a factor of 2."}, "notes": ["The crystal is taken as perfectly ordered, and any mixing of its elements on one kind of site, as in a solid solution, would usually lower the conductivity, and greatly if their masses differ widely.", "The conductivity is a mean over directions, for the perfect lattice as it is at 0 K, whether or not that survives to this temperature.", "The force constants were fitted to the forces in 46 randomly displaced supercells, with Born charges found by perturbation theory in our DFT code with r²SCAN.", "The strongest bonds set the cubic forces' share, which says little of a loosely held atom.", "The carriers' medians are weighted by the heat that each mode carries, and that of the free path needn't be the product of the other two. These medians follow whichever modes still carry the heat, so more scattering can raise them.", "Branches are counted from the lowest at each wavevector.", "The phonons' mesh has 147 wavevectors, and a listed mode's share of the heat is that of all its equivalent wavevectors together. The modes nearest Γ also stand for the longer waves that the mesh misses, so their shares, and those of the lowest frequencies, depend on the mesh.", "Tunnelling between branches is in the conductivity, and is left out of the shares of the heat and of the medians.", "The 4f levels of Ho, which scatter phonons and hold heat in a real crystal, are left out.", "An element's sites are numbered in the order in which the structure lists them.", "Wavevectors q are in the reciprocal axes of the conventional cell.", "Our tests of these vibrations against measurement had no crystal with a partly filled 4f shell in the core.", "The remaining notes are on the crystal's structure and ground state.", "Ho is calculated as trivalent, with its 4f electrons held in the core, so their moment and levels are left out. Its PAW file is pslibrary's, regenerated with an added f projector that was set by agreement with VASP.", "The gap in r²SCAN is usually too narrow, but the 4f levels that are left out, above all Pr's and Tb's, can really lie inside a wide gap, and make the real one narrower still."], "structure": {"cell": {"a": 5.971, "b": 6.891, "c": 10.724}, "sites": [["Ho", "4c", 0.1079, 0.25, 0], ["Ho", "4d", 0.3684, 0.5283, 0.25], ["Si", "4c", 0.6125, 0.25, 0], ["O", "8e", 0.2236, 0.5682, 0.0319], ["O", "8e", 0.4451, 0.2407, 0.6208], ["Se", "4d", 0.0756, 0.8731, 0.25]], "relaxed_in": "r²SCAN", "starting_structure": "a calculated one from the Materials Project"}, "values": {"conductivity_W_per_m_K": 2.8, "conductivity_by_axis_W_per_m_K": {"a": 2.4, "b": 3.9, "c": 2.2}, "isotopically_pure_conductivity_W_per_m_K": 2.9, "conductivity_in_100_nm_grains_W_per_m_K": 2.2, "conductivity_by_axis_within_one_100_nm_grain_W_per_m_K": {"a": 1.8, "b": 2.9, "c": 1.8}, "frequency_below_which_heat_is_carried_in_100_nm_grains_cm-1": {"50%": 72, "90%": 318}, "percent_of_heat_by_the_lowest_three_branches_in_100_nm_grains": 43, "lattice_thermal_diffusivity_mm2_per_s": 1.2, "isochoric_heat_capacity_MJ_per_m3_K": 2.27, "heat_carriers": {"median_free_path_nm": 16, "median_speed_km_per_s": 2.2, "median_lifetime_ps": 7.8, "percent_of_heat_capacity_that_carries_half_the_heat": 1.0}, "frequency_below_which_heat_is_carried_cm-1": {"50%": 54, "90%": 265}, "percent_of_heat_by_frequency_cm-1": {"0 to 50": 46, "50 to 100": 27, "100 to 150": 11, "150 to 200": 5, "200 to 250": 1, "250 to 300": 2, "300 to 350": 2, "350 to 400": 1, "400 to 450": 1, "over 450": 4}, "percent_of_heat_by_branch": {"1": 18, "2": 22, "3": 15, "4": 2, "5": 3, "6": 2, "7 to 96": 38}, "modes_that_carry_the_most_heat": [{"branch": 3, "at": "q = (0, 1/7, 0)", "equivalent_wavevectors": 2, "frequency_cm-1": 39, "speed_km_per_s": 5.3, "lifetime_ps": 27, "percent_of_heat": 5.3}, {"branch": 3, "at": "q = (1/7, 0, 0)", "equivalent_wavevectors": 2, "frequency_cm-1": 41, "speed_km_per_s": 4.5, "lifetime_ps": 23, "percent_of_heat": 4.0}, {"branch": 1, "at": "q = (0, 1/7, 0)", "equivalent_wavevectors": 2, "frequency_cm-1": 20, "speed_km_per_s": 2.8, "lifetime_ps": 61, "percent_of_heat": 3.1}, {"branch": 2, "at": "q = (0, 1/7, 0)", "equivalent_wavevectors": 2, "frequency_cm-1": 22, "speed_km_per_s": 3.1, "lifetime_ps": 46, "percent_of_heat": 3.0}, {"branch": 2, "at": "q = (1/7, 1/7, 0)", "equivalent_wavevectors": 4, "frequency_cm-1": 32, "speed_km_per_s": 2.8, "lifetime_ps": 27, "percent_of_heat": 3.0}, {"branch": 3, "at": "q = (1/7, 1/7, 0)", "equivalent_wavevectors": 4, "frequency_cm-1": 54, "speed_km_per_s": 4.1, "lifetime_ps": 12, "percent_of_heat": 2.9}, {"branch": 2, "at": "q = (1/7, 0, 0)", "equivalent_wavevectors": 2, "frequency_cm-1": 25, "speed_km_per_s": 2.9, "lifetime_ps": 37, "percent_of_heat": 2.7}, {"branch": 2, "at": "q = (0, 0, 1/3)", "equivalent_wavevectors": 2, "frequency_cm-1": 29, "speed_km_per_s": 2.6, "lifetime_ps": 30, "percent_of_heat": 2.5}], "heat_capacity_weighted_anharmonic_linewidth_percent_of_frequency": 1.7, "cubic_forces_at_classical_thermal_displacements_percent_of_harmonic": 14, "four_phonon_percent_of_heat_carrying_phonons_scattering": 4, "tunnelling_percent_of_conductivity": 10}, "ground_state": {"method": "r²SCAN", "program": "our DFT code", "energy_above_hull_meV_per_atom": 0, "magnetic_order_without_4f_moments": "none"}, "notes_on_the_results": {"notes": ["The conductivity would be 4% higher without four-phonon scattering, and unchanged in the relaxation-time approximation.", "Our own correction for the longest sound waves, which phono3py's mesh samples poorly, gives 13% of the conductivity.", "The grains' walls are taken to scatter every phonon. The conductivity in grains includes 0.28 W/(m K) of tunnelling, which was calculated again with the walls' scattering added to the modes' widths. The values by axis within one grain include tunnelling.", "Tunnelling isn't calculated again for the mean values without four-phonon scattering and with one isotope of each element, but is held at 0.28 W/(m K).", "By the fitted force constants, the lowest optical mode at Γ is 49 cm⁻¹, with 85% of its kinetic energy on Ho (82% on Ho1); and the lowest mode of the waves that double the cell, at q = (0, 0, 1/2), is 42 cm⁻¹, moving the atoms mostly along b, with 70% of its kinetic energy on Ho (45% on Ho1 and 25% on Ho2), 15% on Se and 10% on O. A mode can be low because its atoms are heavy, so these shares needn't show which atom is held most loosely.", "A separate calculation of its harmonic spectrum, by frozen waves, found no imaginary mode at its own wavevectors."]}, "run_times": {"this_property": ["Drawing of randomly displaced supercells: 2 s on 4 vCPUs (AMD EPYC).", "Our DFT code, r²SCAN single point, 50 runs: from 8 s (96 atoms, 2 k-points) to 59 s (160 atoms, 6 k-points) on 16 vCPUs (AMD EPYC), summing to 18 min.", "Our DFT code, r²SCAN DFPT permittivity and Born charges with their ground state (32 atoms, 24 k-points, 192-point k-mesh for the field's response in a reduced basis): 3.0 min on 16 vCPUs (AMD EPYC).", "phono3py and FourPhonon, phonon Boltzmann transport with three-phonon scattering and randomly sampled four-phonon processes, after a fit of force constants to given forces (32 atoms, 147 three-phonon q-points): 8.7 min on 16 vCPUs (AMD EPYC).", "Together these used 7.9 vCPU-hours."]}}